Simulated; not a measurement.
{"formula": "KTlAg2Cl6", "space_group": "R3", "property": "band gap", "method": {"name": "HSE06, without phonons or spin–orbit coupling, but for the values that name the coupling", "program": "dft", "known_error": "In our tests on 80 compounds of Cu or Ag, HSE06 missed the measured gap by 0.35 eV on average, and was usually too narrow."}, "notes": ["HSE06's band edges were sought on its k-mesh, at points where the ground state's bands lie at or near their edges, and where its own levels pointed to a narrower gap. So a place that symmetry doesn't fix is usually taken from those bands, and is only rough.", "The change that spin–orbit coupling makes to the gap is from HSE06 made self-consistent with it.", "In our tests on five halides of Tl or Pb, HSE06's gap with the coupling was 0.4 to 1.0 eV narrower than the measured one.", "Coordinates of k are in the reciprocal axes of the conventional cell."], "values": {"band_gap_eV": 1.92, "gap_type": "indirect, but nearly direct", "valence_top_at": "near k = (0, 0, 0.16)", "conduction_bottom_at": "Γ", "least_direct_gap_eV": 1.93, "least_direct_gap_at": "Γ", "band_gap_with_spin_orbit_eV": 1.91, "gap_type_with_spin_orbit": "direct, or nearly so", "least_direct_gap_with_spin_orbit_eV": 1.91}, "structure": {"cell": {"a": 6.911, "c": 18.969}, "sites": [["K", "3a", 0, 0, 0], ["Tl", "3a", 0, 0, 0.4815], ["Ag", "3a", 0, 0, 0.2888], ["Ag", "3a", 0, 0, 0.8081], ["Cl", "9b", 0.011, 0.3434, 0.2202], ["Cl", "9b", 0.0157, 0.6075, 0.0599]], "relaxed_in": "r²SCAN+rVV10", "starting_structure": "a calculated one from the Alexandria database"}, "ground_state": {"method": "r²SCAN+rVV10", "program": "dft", "energy_above_hull_meV_per_atom": 33, "band_gap_eV": 0.97, "band_gap_with_spin_orbit_eV": 0.96, "magnetic_order": "none"}, "notes_on_the_results": {"notes": ["At their nearest, the two edges' k-points lie 0.05 Å⁻¹ apart."]}, "run_times": {"this_property": ["HSE06 single point with band energies, 2 runs (10 atoms, bands at 1 k-point): 18 s (16 k-points) and 34 s (4×4×4 k-mesh) on 16 vCPUs (Intel Xeon).", "HSE06+SOC single point with band energies (10 atoms, 16 k-points, bands at 1 k-point): 2.0 min on 16 vCPUs (Intel Xeon).", "Together these used 46 vCPU-minutes."]}}